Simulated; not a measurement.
{"material": "amorphous SiO₂/largely crystalline HfO₂ with an oxide layer of 75% Sr and 25% Ti", "family": "dipole layers between amorphous silica and largely crystalline hafnia", "design": {"dopant": "Ti", "codopant": "Sr", "share": 75}, "added_cations_1e14_per_cm2": {"Sr": 5.44, "Ti": 1.81}, "method": "Learned potentials made this structure. NEP89 quenched the two films, and PET-MAD relaxed them, and then, with every mass set to 25 u, melted the middle of the stack at 5000 K, held it at 3200 K for 4.5 ps, cooled it to 1400 K in 9 ps and then to 100 K, and relaxed it. r²SCAN at 500 eV (PAW, Γ point, dipole correction) then relaxed it for up to 12 steps, towards 0.12 eV/Å. Atoms tagged 0 stayed where the potentials put them, and those tagged 2 moved as one body. The undoped stacks' and crystalline oxides' values were calculated beforehand in the DFT code, with the same PAW files. A threshold shift is the vacuum step of a blank, which is the same stack with a layer of HfO₂, less this stack's.", "check_against_measurements": "This method missed its check: for six elements, differences between mean shifts were 0.32 V off, where 0.25 was allowed and predicting no change gives 0.44. That supports a large change's direction, and not its size. The other quantities are unchecked. Measured with Sr alone, in other stacks: the most negative of five caps of unknown dose (Kirsch et al., Applied Physics Letters, 2008), whose shifts were 0.25 to 0.6 V in size (Sivasubramani et al., VLSI Symposium 2007). Measured with Ti alone, in other stacks: about +0.25 V for 1 nm of its oxide (Maeng et al., Applied Physics Letters 96, 082905, 2010).", "limits": "There is no silicon channel, gate metal or fixed charge, and the layer was put at the interface by hand. The potentials have no explicit long-range electrostatics. PET-MAD's energies favour large dipoles more than r²SCAN's do, so it probably exaggerates differences between layers. The slab's free faces can set its gap. The melt's height is fixed by an assumed volume for each oxide, which the added thickness mostly repeats.", "note": "This is one small glass. Its step scatters from glass to glass by 0.6 to 1.2 V, depending on the layer, so only the mean of many is a prediction. A state's shares are as the DFT code divides it among the atoms, and another division would give other shares.", "zero_of_the_shifts": "The blank only adds HfO₂ to HfO₂, which should shift nothing, yet its vacuum step lies 0.26 ± 0.05 V from that of the stack with no layer, for an unknown cause. So the zero of these shifts is unsure by about that much, and those from the blank were mostly more negative than the measured ones.", "threshold_shift_of_all_cells_V": {"mean": -0.927, "standard_error": 0.08, "cells": 128, "mean_from_the_stack_with_no_layer": -0.662}, "r2SCAN": {"vacuum_step_hafnia_less_silica_eV": -0.229, "slab_gap_eV": 3.91, "highest_filled_state_shares": {"O": 0.93, "Si": 0.0, "Hf": 0.04, "Sr": 0.03, "Ti": 0.0}, "lowest_empty_state_shares": {"O": 0.24, "Si": 0.03, "Hf": 0.0, "Sr": 0.01, "Ti": 0.72}, "threshold_shift_V": -1.359, "largest_force_left_eV_per_angstrom": 0.11, "dopants": {"Sr": {"effective_coordination_number": 4.64, "oxygen_bond_angstrom": 2.504, "share_of_its_oxygens_on_Si": 0.25, "share_of_its_oxygens_on_Hf": 0.6}, "Ti": {"effective_coordination_number": 3.73, "oxygen_bond_angstrom": 1.807, "share_of_its_oxygens_on_Si": 0.5, "share_of_its_oxygens_on_Hf": 0.12}}, "Si_O_Si_bridges": 45, "oxygens_on_one_Si": 6, "O_O_bonds": 0}, "structure_from_the_learned_potentials": {"cell_angstrom": [10.5, 10.5, 29.0], "elements": "O Si O O Si O O O O O O O Si Si O O Si Si O O Si O O O O O O Si Si O Si Si O Si Si Si O Si O O O Si Si O O O O O Si Si O O Si Si O O O O O O Si O O O O Si O O O O Si O O O O Hf O O Hf O O O O O O O Hf O O O O O O Hf O O O O Hf O O O Hf Hf O O Hf Hf O O O O O O O O Hf O Hf O Hf Hf O Hf O Hf O Hf O Hf Hf O Hf O O Hf O Hf Hf O O Hf O Hf Sr Sr O Sr O O O O O O Sr Sr Ti O O Sr Ti O", "tags": "111010100010011100000100100111111011000101011111000100100001010010110010122222112211112221212122112212111122211111121222122221212111212122211211111111111111111111", "positions_angstrom": [[2.313, 5.286, 9.987], [2.033, 10.036, 12.817], [1.307, 3.069, 11.878], [10.174, 3.996, 5.194], [7.94, 1.733, 11.334], [6.128, 1.006, 5.672], [5.388, 1.513, 9.951], [4.032, 7.667, 8.295], [0.287, 7.834, 7.51], [8.171, 8.088, 7.86], [7.861, 0.395, 12.225], [9.475, 1.37, 5.585], [5.433, 10.312, 6.566], [3.308, 4.108, 9.476], [9.832, 8.895, 9.853], [7.542, 9.364, 14.316], [9.619, 8.668, 8.26], [2.504, 10.096, 6.828], [2.319, 4.42, 5.572], [2.261, 8.677, 6.026], [0.765, 8.012, 5.966], [6.888, 7.278, 9.866], [1.303, 0.606, 6.455], [10.314, 9.224, 5.355], [0.19, 6.81, 10.971], [5.412, 8.695, 6.249], [7.575, 3.194, 5.496], [1.781, 6.511, 10.871], [7.65, 9.365, 12.732], [6.693, 2.754, 11.723], [5.728, 7.996, 10.743], [10.326, 3.7, 11.512], [10.165, 4.155, 9.893], [4.936, 7.294, 6.991], [5.219, 2.723, 11.013], [2.5, 2.138, 11.336], [6.409, 2.52, 7.798], [6.594, 1.3, 8.86], [6.242, 6.45, 7.438], [2.669, 2.634, 9.787], [8.523, 5.543, 8.418], [10.193, 8.323, 11.32], [10.264, 0.127, 6.239], [7.935, 1.316, 9.743], [10.078, 4.677, 12.773], [6.316, 8.765, 12.048], [4.828, 6.797, 11.312], [4.712, 9.141, 10.131], [9.132, 2.937, 5.902], [0.816, 5.0, 5.826], [6.099, 10.469, 8.049], [2.366, 7.933, 10.291], [6.217, 2.586, 6.173], [9.75, 4.507, 8.292], [1.716, 0.184, 14.238], [9.269, 3.171, 7.507], [0.504, 5.069, 7.424], [4.152, 6.164, 6.115], [0.719, 6.55, 5.262], [2.222, 0.569, 11.556], [3.755, 4.588, 6.345], [4.768, 4.088, 10.229], [2.544, 9.824, 8.42], [3.454, 4.271, 7.909], [0.747, 9.108, 12.301], [7.463, 6.754, 8.431], [3.98, 2.408, 12.043], [9.316, 2.435, 11.676], [3.888, 0.28, 6.425], [4.923, 3.544, 5.847], [3.372, 8.723, 9.3], [9.679, 10.195, 7.702], [9.711, 0.664, 16.215], [2.7, 2.466, 21.786], [10.474, 2.458, 21.981], [4.104, 7.707, 22.276], [2.732, 0.709, 23.737], [7.984, 0.71, 23.737], [10.378, 4.374, 18.08], [1.044, 9.527, 18.362], [10.468, 5.954, 21.985], [7.978, 4.208, 23.752], [1.318, 4.196, 19.497], [6.58, 4.186, 19.865], [3.558, 0.69, 20.105], [4.95, 7.596, 16.406], [9.351, 4.204, 22.276], [2.728, 4.206, 23.746], [0.294, 0.703, 23.796], [1.196, 6.25, 17.98], [2.692, 5.952, 21.789], [9.17, 2.643, 18.039], [7.942, 5.952, 21.791], [7.72, 5.894, 19.642], [7.951, 2.468, 21.79], [10.475, 9.452, 21.977], [6.598, 0.756, 19.815], [3.863, 7.72, 20.118], [1.442, 2.457, 23.368], [7.981, 7.705, 23.742], [1.336, 7.671, 20.085], [5.54, 7.712, 23.806], [5.184, 7.725, 18.334], [10.176, 0.627, 18.087], [1.33, 1.772, 18.284], [9.125, 4.236, 20.096], [4.104, 4.208, 22.276], [6.693, 2.46, 23.373], [5.221, 9.457, 21.984], [3.886, 2.465, 18.201], [9.174, 0.714, 19.989], [6.42, 5.898, 18.0], [6.654, 7.69, 19.838], [3.814, 4.204, 20.121], [9.129, 7.671, 20.193], [0.29, 7.706, 23.801], [5.124, 4.209, 18.255], [5.544, 0.708, 23.798], [9.356, 7.703, 22.273], [5.537, 4.208, 23.805], [7.684, 9.469, 19.615], [4.11, 0.71, 22.272], [2.729, 7.705, 23.743], [6.688, 5.958, 23.376], [5.225, 2.461, 21.983], [7.766, 2.524, 19.612], [5.218, 5.96, 21.99], [2.599, 9.332, 19.681], [2.699, 9.456, 21.788], [2.457, 5.957, 19.676], [10.398, 7.737, 18.656], [3.348, 9.058, 13.004], [1.441, 9.453, 23.368], [0.614, 4.193, 16.124], [7.951, 9.456, 21.789], [2.576, 2.536, 19.676], [0.287, 4.204, 23.802], [9.361, 0.705, 22.271], [6.691, 9.457, 23.37], [3.863, 9.452, 18.176], [9.06, 9.241, 18.114], [1.437, 5.952, 23.372], [6.366, 9.485, 18.025], [5.165, 0.687, 18.212], [10.046, 9.206, 14.843], [5.125, 9.395, 14.974], [4.94, 0.851, 16.248], [2.752, 2.021, 16.006], [8.879, 8.399, 12.262], [4.466, 6.609, 14.122], [9.173, 6.009, 18.15], [10.28, 6.718, 15.026], [8.399, 4.434, 15.193], [6.471, 2.492, 17.951], [2.887, 6.041, 16.06], [7.802, 2.147, 15.917], [10.018, 5.012, 14.696], [4.664, 4.301, 16.306], [2.244, 6.291, 12.409], [6.407, 5.86, 15.505], [3.756, 7.238, 12.713], [3.851, 5.97, 18.279]]}, "structure_after_r2SCAN": {"cell_angstrom": [10.5, 10.5, 29.0], "elements": "O Si O O Si O O O O O O O Si Si O O Si Si O O Si O O O O O O Si Si O Si Si O Si Si Si O Si O O O Si Si O O O O O Si Si O O Si Si O O O O O O Si O O O O Si O O O O Si O O O O Hf O O Hf O O O O O O O Hf O O O O O O Hf O O O O Hf O O O Hf Hf O O Hf Hf O O O O O O O O Hf O Hf O Hf Hf O Hf O Hf O Hf O Hf Hf O Hf O O Hf O Hf Hf O O Hf O Hf Sr Sr O Sr O O O O O O Sr Sr Ti O O Sr Ti O", "tags": "111010100010011100000100100111111011000101011111000100100001010010110010122222112211112221212122112212111122211111121222122221212111212122211211111111111111111111", "positions_angstrom": [[2.24, 5.223, 9.949], [1.974, 9.954, 12.744], [1.249, 2.933, 11.814], [10.174, 3.996, 5.194], [7.885, 1.675, 11.347], [6.128, 1.006, 5.672], [5.366, 1.496, 9.922], [4.032, 7.667, 8.295], [0.287, 7.834, 7.51], [8.171, 8.088, 7.86], [7.777, 0.301, 12.175], [9.475, 1.37, 5.585], [5.433, 10.312, 6.566], [3.263, 4.062, 9.467], [9.814, 8.91, 9.843], [7.479, 9.263, 14.272], [9.619, 8.668, 8.26], [2.504, 10.096, 6.828], [2.319, 4.42, 5.572], [2.261, 8.677, 6.026], [0.765, 8.012, 5.966], [6.89, 7.291, 9.855], [1.303, 0.606, 6.455], [10.314, 9.224, 5.355], [0.118, 6.766, 10.869], [5.412, 8.695, 6.249], [7.575, 3.194, 5.496], [1.709, 6.466, 10.81], [7.576, 9.269, 12.695], [6.625, 2.676, 11.752], [5.673, 7.96, 10.691], [10.294, 3.616, 11.462], [10.14, 4.087, 9.86], [4.936, 7.294, 6.991], [5.161, 2.665, 11.018], [2.448, 2.023, 11.256], [6.409, 2.52, 7.798], [6.594, 1.3, 8.86], [6.242, 6.45, 7.438], [2.636, 2.571, 9.726], [8.523, 5.543, 8.418], [10.127, 8.263, 11.286], [10.264, 0.127, 6.239], [7.923, 1.313, 9.745], [10.08, 4.662, 12.652], [6.224, 8.66, 12.05], [4.742, 6.739, 11.126], [4.674, 9.148, 10.127], [9.132, 2.937, 5.902], [0.816, 5.0, 5.826], [6.099, 10.469, 8.049], [2.317, 7.887, 10.238], [6.217, 2.586, 6.173], [9.75, 4.507, 8.292], [1.646, 0.16, 14.127], [9.269, 3.171, 7.507], [0.504, 5.069, 7.424], [4.152, 6.164, 6.115], [0.719, 6.55, 5.262], [2.189, 0.445, 11.445], [3.755, 4.588, 6.345], [4.701, 4.04, 10.261], [2.544, 9.824, 8.42], [3.454, 4.271, 7.909], [0.676, 9.031, 12.265], [7.463, 6.754, 8.431], [3.905, 2.303, 12.004], [9.252, 2.387, 11.7], [3.888, 0.28, 6.425], [4.923, 3.544, 5.847], [3.343, 8.708, 9.297], [9.679, 10.195, 7.702], [9.542, 0.728, 15.954], [2.47, 2.479, 21.503], [10.244, 2.471, 21.698], [3.874, 7.721, 21.993], [2.502, 0.722, 23.454], [7.754, 0.723, 23.455], [10.162, 4.387, 17.859], [0.837, 9.522, 18.038], [10.238, 5.968, 21.702], [7.748, 4.222, 23.469], [1.117, 4.192, 19.24], [6.384, 4.208, 19.604], [3.375, 0.702, 19.819], [4.714, 7.574, 16.145], [9.121, 4.218, 21.994], [2.498, 4.22, 23.464], [0.063, 0.716, 23.513], [0.978, 6.231, 17.726], [2.461, 5.965, 21.506], [8.976, 2.642, 17.787], [7.711, 5.966, 21.508], [7.513, 5.927, 19.374], [7.72, 2.482, 21.508], [10.244, 9.466, 21.694], [6.384, 0.757, 19.549], [3.636, 7.745, 19.821], [1.212, 2.47, 23.086], [7.75, 7.719, 23.459], [1.12, 7.694, 19.796], [5.309, 7.726, 23.523], [4.958, 7.738, 18.076], [9.967, 0.647, 17.829], [1.139, 1.732, 18.062], [8.928, 4.258, 19.806], [3.874, 4.222, 21.993], [6.462, 2.474, 23.09], [4.99, 9.47, 21.702], [3.679, 2.496, 17.923], [8.955, 0.716, 19.716], [6.212, 5.938, 17.762], [6.425, 7.72, 19.572], [3.607, 4.221, 19.848], [8.906, 7.695, 19.9], [0.059, 7.719, 23.518], [4.937, 4.22, 18.012], [5.314, 0.722, 23.516], [9.126, 7.717, 21.99], [5.307, 4.222, 23.522], [7.474, 9.476, 19.326], [3.88, 0.724, 21.99], [2.498, 7.719, 23.461], [6.458, 5.971, 23.094], [4.995, 2.474, 21.701], [7.564, 2.534, 19.352], [4.987, 5.974, 21.707], [2.382, 9.355, 19.385], [2.468, 9.469, 21.505], [2.241, 5.969, 19.399], [10.193, 7.742, 18.376], [3.272, 8.97, 12.957], [1.21, 9.466, 23.086], [0.492, 4.153, 15.912], [7.72, 9.469, 21.506], [2.381, 2.55, 19.41], [0.056, 4.218, 23.52], [9.131, 0.718, 21.988], [6.46, 9.471, 23.088], [3.649, 9.481, 17.882], [8.855, 9.253, 17.809], [1.206, 5.966, 23.09], [6.156, 9.5, 17.726], [4.959, 0.715, 17.978], [9.95, 9.188, 14.815], [5.041, 9.436, 14.865], [4.792, 0.919, 16.006], [2.529, 1.989, 15.764], [8.791, 8.308, 12.19], [4.446, 6.413, 13.904], [8.953, 6.02, 17.872], [10.188, 6.708, 14.877], [8.294, 4.435, 15.024], [6.273, 2.504, 17.719], [2.759, 5.977, 15.782], [7.584, 2.172, 15.686], [9.923, 4.997, 14.555], [4.578, 4.316, 16.056], [2.169, 6.247, 12.344], [6.342, 5.891, 15.336], [3.721, 7.16, 12.588], [3.643, 5.968, 18.008]]}, "run_times": ["melt and quench of 2 cells with the learned potential PET-MAD, 64 runs (162 atoms): 2,042 to 5,028 s each on 4 vCPUs (AMD EPYC, Intel Xeon).", "r²SCAN relaxation, 128 runs (162 atoms): 118 to 1,230 s each on 16 vCPUs (AMD EPYC, Intel Xeon).", "HSE06 single point, 4 runs (162 atoms): 370 to 527 s each on 16 vCPUs (AMD EPYC)."]}